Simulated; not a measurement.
{"step": "Al(CH3CH(CH2)CH3)F2* → Al(CH3CH(CH2)CH3)F* + F*", "abbreviations": {"CH3CH(CH2)CH3": "isobutyl, C4H9"}, "face": "γ-TiAl(110)", "about": "Part of a network of reactions for the thermal atomic layer deposition of TiAl on itself. The slab was cut from the crystal at rev-vdW-DF2's lattice (a = 2.808, c = 4.064 Å), and is 8.4 Å thick, with its lowest 57% of atoms held and Al outermost. Its indices are those of the usual four-atom cell, whose a is √2 times that one. In rev-vdW-DF2 it had the lowest surface energy, by only 1 to 3%, of 8 endings of 5 low-index faces that aren't polar, each in its smallest cell, at chemical potentials midway between those of the film's equilibria with its two neighbouring solids. In rev-vdW-DF2's tests of this slab with Cl, CO and an adatom, a finer k-mesh than the energies' moved an energy of adsorption by up to 0.02 eV (1.3%), a wider cell (where the site was the same) by 0.02 eV (1.4%), and more held layers by 0.09 eV (6.0%), where the percentages are of those energies' mean size. The film is taken to be this form of the crystal, though it may grow in another, or be amorphous. The clean slab has no moment in rev-vdW-DF2, but r²SCAN+rVV10 has a magnetic state that is 5 meV an atom lower, which isn't used.", "method": "Plane-wave PAW DFT in our DFT code. rev-vdW-DF2 made the structures and vibrations, from starts that learned potentials proposed, and r²SCAN+rVV10, optB88-vdW and RPBE are single points on those structures. optB88-vdW is close kin to rev-vdW-DF2, so their agreement shows little, and RPBE has no dispersion, so it binds large fragments too weakly. A star marks what is adsorbed. Each fragment is alone in its cell on a clean face, where a film that grows is crowded and rough. Energies are electronic, with no zero-point energy unless they say so. The slab is Al48Ti36, with its lowest 48 atoms held, in a cell of 1.37 nm² by 27.5 Å, with a dipole correction. Its k-mesh is 2×2 shifted for structures and 3×3 for energies, which are extrapolated from a Gaussian smearing of 0.2 eV. Each energy had a search for lower electronic states. rev-vdW-DF2's also tested for a magnet, and the other methods have spin only where it found one. Wavenumbers are with the slab held still, so by the reduced mass the stretch of a bond to one of its atoms is too low, by up to about half where that atom is much the lighter. Reactants and products are each at their lowest found, and apart, from runs that aren't among those timed here. Free molecules and solids were relaxed in rev-vdW-DF2 too, in cells and meshes of their own, and each method has one cutoff for them and the slab. Atoms count as bonded within 1.22 times the sum of their covalent radii plus 0.1 Å, and hollows of different stacking aren't told apart.", "search": "The learned potential PET-MAD began 18 scans and 40 guesses with the bonds half made, and refined the lowest, which it also tried at 24 other places. Another learned potential climbed from 32 copies of the lowest tops. DFT tried 3 of the lowest paths, and a lower one may exist. Moves between sites and conformers are taken to be faster than the step. One calculator jumped between all these structures, which is the likely cause of any warning on its trajectory's energy.", "known_errors": ["Against 15 barriers of small molecules on Ru, Rh, Ir and NiAl, derived from measurements (three are those of functionals that match molecular beams, one of them RPBE), the mean absolute error was 0.41 eV (46% of the mean size) in rev-vdW-DF2, 0.50 (55%) in r²SCAN+rVV10, 0.35 (39%) in optB88-vdW and 0.16 (18%) in RPBE. On average rev-vdW-DF2 put the 7 from the gas 0.56 eV (77%) too low, the 5 splittings on the surface 0.29 eV (31%) too low and the 3 recombinations 0.28 eV (22%) too high. In rev-vdW-DF2, 29 differences between them of over 0.2 eV (0.87 on average) were 58% off, and 86% had the right sign. So rev-vdW-DF2 missed our pass mark (0.2 eV and 25%, with differences under 50% off and 85% right in sign). RPBE met it. Trends between faces are barely tested. No measured case had a halogen, a precursor or a large ligand, or was on Mo or a silicide.", "In all 26 whole reactions that were checked against tabulated enthalpies (of metal halides, carbonyls and RuO₄), all four methods put the way from the gaseous precursor to the film too far uphill, by a mean 1.6 to 1.9 eV a molecule (47% to 57% of the mean size). Their spread doesn't show this error, and how it's shared among the steps is unknown.", "A random 162 steps were searched again on PET-MAD alone, about three times as hard and from another seed. In rev-vdW-DF2 its top was over 0.1 eV lower (about 14% of a typical barrier) in 24, and that much higher in 11. Only 10 of the lower ones were converged saddles that lead to the products, and those were at most 0.5 eV lower.", "As a test of the program alone, VASP made r²SCAN+rVV10 single points on the same structures for 1099 steps of smaller fragments without spin. Its barriers differed from our DFT code's by a mean 0.004 eV (0.6% of their mean size), and by at most 0.03."], "outcome": "The top is a saddle that was converged on DFT's forces, with a negative curvature along its mode. DFT relaxations from its two sides gave the structures before and after it. Those could stop at 0.05 eV/Å, so either may be a shelf and no true minimum.", "top_above_the_reactants_eV": {"rev-vdW-DF2": 0.62, "r²SCAN+rVV10": 0.73, "optB88-vdW": 0.64, "RPBE": 0.58, "range": "0.15 eV, 23% of their mean size (0.11 eV without RPBE)"}, "top_above_the_free_molecule_eV": {"rev-vdW-DF2": -1.42, "r²SCAN+rVV10": -1.57, "optB88-vdW": -1.46, "RPBE": -0.58, "range": "0.99 eV, 79% of their mean size (0.15 eV without RPBE)", "signs": "agree"}, "reaction_energy_eV": {"rev-vdW-DF2": 0.43, "r²SCAN+rVV10": 0.51, "optB88-vdW": 0.46, "RPBE": 0.42, "range": "0.09 eV, 20% of their mean size (0.08 eV without RPBE)", "signs": "agree"}, "rates": {"about": "By transition-state theory, at kT/h over the highest in free energy of the top and the two sides, with no tunnelling, diffusion or count of equivalent paths. Where two fragments meet, a constant is per site, and is to be multiplied by both coverages. The adsorbate's atoms vibrate harmonically on a rigid slab, with imaginary modes and those under 50 cm⁻¹ raised to that, which understates the entropy of what is loosely bound.", "°C": [200, 300, 400], "forward": {"rev-vdW-DF2_zero_point_change_to_the_top_eV": -0.03, "rev-vdW-DF2_prefactor_over_the_top_at_300_°C_per_s": "1.0e+13", "log10_rate_constant_per_s": {"rev-vdW-DF2": [6.7, 7.8, 8.6], "r²SCAN+rVV10": [5.5, 6.8, 7.8], "optB88-vdW": [6.5, 7.7, 8.5], "RPBE": [7.2, 8.2, 9.0], "range": [1.7, 1.4, 1.2], "range_without_RPBE": [1.2, 1.0, 0.8]}}, "backward": {"rev-vdW-DF2_zero_point_change_to_the_top_eV": -0.01, "rev-vdW-DF2_prefactor_over_the_top_at_300_°C_per_s": "4.7e+12", "log10_rate_constant_per_s": {"rev-vdW-DF2": [10.7, 11.1, 11.3], "r²SCAN+rVV10": [10.3, 10.7, 11.0], "optB88-vdW": [10.8, 11.1, 11.4], "RPBE": [11.1, 11.4, 11.6], "range": [0.8, 0.7, 0.6], "range_without_RPBE": [0.5, 0.4, 0.4]}}, "from_the_gas": {"about": "Of an ideal gas that is trapped at every collision, and then either leaves or takes this step, on 15 sites a nm².", "collisions_per_site_and_s_at_10_Pa": [7300.0, 6600.0, 6100.0], "log10_chance_per_collision": {"rev-vdW-DF2": [0.0, 0.0, 0.0], "r²SCAN+rVV10": [0.0, 0.0, 0.0], "optB88-vdW": [0.0, 0.0, 0.0], "RPBE": [-0.1, -0.4, -0.8], "range": [0.1, 0.4, 0.8], "range_without_RPBE": [0.0, 0.0, 0.0]}}}, "in_rev-vdW-DF2": {"apart": {"Al(CH3CH(CH2)CH3)F2*": "Al to 4 Al and 1 Ti; F to 1 Al (×2)", "Al(CH3CH(CH2)CH3)F*": "Al to 4 Al and 1 Ti; F to 1 Al", "F*": "F to 2 Al"}, "along_the_path": {"before": {"eV_against_the_top_on_the_structures_mesh": -0.59, "parting_Al1–F16_Å": 1.87, "bonded": "Al to 4 Al and 1 Ti; F to 1 Al (×2)"}, "top": {"eV_against_the_top_on_the_structures_mesh": 0.0, "parting_Al1–F16_Å": 3.3, "bonded": "Al to 4 Al and 1 Ti; F to 1 Al (×2)"}, "after": {"eV_against_the_top_on_the_structures_mesh": -0.18, "parting_Al1–F16_Å": 3.71, "bonded": "Al to 4 Al and 1 Ti; F to 1 Al; F to 2 Al"}}, "at_the_top": {"bonds_to_the_slab_Å": {"Al1–Ti(s)": [2.67], "Al1–Al(s)": [2.73, 2.85, 2.95, 3.1], "F15–Al(s)": [1.88], "F16–Al(s)": [1.76]}, "own_bonds_Å": {"Al1–C2": 1.98, "C2–C5": 1.53, "C5–C7": 1.53, "C5–C11": 1.53, "Al1–F15": 1.88}, "bader_charge_e": -1.52, "bader_charges_e": {"Al1": 1.11, "C2": -0.67, "C5": 0.08, "C7": 0.03, "C11": 0.01, "F15": -0.98, "F16": -0.94}, "work_function_eV": {"clean": 4.29, "with_it": 4.4}, "d_band_centre_of_the_bonded_atoms_when_clean_eV": 1.13, "largest_move_of_a_slab_atom_Å": 0.22, "wavenumbers_cm-1": "117i 33 39 63 81 97 112 114 165 187 211 238 268 307 350 372 428 446 468 601 638 806 890 939 940 993 1044 1130 1161 1171 1276 1283 1347 1365 1386 1428 1435 1447 1450 2645 2892 2922 2928 2942 2985 2994 2998 3000", "structure_Å": "Al1 0.00 0.00 1.41; C2 0.83 -0.35 3.17; H3 1.35 0.59 3.45; H4 0.03 -0.48 3.91; C5 1.81 -1.53 3.25; H6 2.40 -1.58 2.29; C7 2.85 -1.36 4.36; H8 2.36 -1.31 5.34; H9 3.57 -2.20 4.38; H10 3.43 -0.43 4.22; C11 1.07 -2.86 3.39; H12 0.53 -2.90 4.35; H13 1.77 -3.71 3.37; H14 0.33 -3.00 2.59; F15 -1.51 1.01 1.90; F16 -2.03 -2.59 1.61; Ti(s) 0.03 -0.28 -1.24; Al(s) -2.04 -1.68 0.10; Al(s) 2.17 -1.68 -0.02; Al(s) -2.11 1.17 0.13; Al(s) 2.20 1.12 -0.02"}}, "notes": ["No barrier was sought between the gas and its adsorbed state."], "run_times": ["a search for a fragment's poses with the learned potential PET-MAD (100 atoms): 800 s on 16 vCPUs (Intel Xeon).", "a search for a step's saddles with the learned potential PET-MAD (100 atoms): 2,261 s on 16 vCPUs (AMD EPYC).", "rev-vdW-DF2 search for a saddle and its ends in our DFT code, with the learned potential PET-MAD choosing the steps (100 atoms): 832 s on 16 vCPUs (AMD EPYC).", "rev-vdW-DF2 relaxation of a slab in our DFT code (84 atoms): 24 s on 16 vCPUs (AMD EPYC).", "rev-vdW-DF2 single point on a slab in our DFT code, with a search for lower electronic states, 3 runs (84 to 100 atoms): 22 to 735 s each on 16 vCPUs (AMD EPYC, Intel Xeon).", "r²SCAN+rVV10 single point on a slab in our DFT code, with a search for lower electronic states, 2 runs (84 to 100 atoms): 122 to 267 s each on 16 vCPUs (AMD EPYC, Intel Xeon).", "optB88-vdW single point on a slab in our DFT code, with a search for lower electronic states, 2 runs (84 to 100 atoms): 37 to 74 s each on 16 vCPUs (AMD EPYC, Intel Xeon).", "RPBE single point on a slab in our DFT code, with a search for lower electronic states, 2 runs (84 to 100 atoms): 27 to 51 s each on 16 vCPUs (AMD EPYC).", "searches for saddles and their ends with a learned potential, and not DFT (100 atoms): 92 s on one shared H100.", "rev-vdW-DF2 force constants of an adsorbate by finite differences in our DFT code, 3 runs (100 atoms): 432 to 1,639 s each on 16 vCPUs (AMD EPYC, Intel Xeon)."]}